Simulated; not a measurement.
{"material": "I4₁md TaP(001) on C2/m TaSb₂(20-1)", "family": "joints between two conductors", "design": {"substrate": "TaSb2", "film": "TaP", "fit": 1}, "method": "One abrupt interface between two stoichiometric slabs in vacuum, at 0 K, with the film strained to the substrate. Indices are on the axes of each space group's standard setting. Each crystal was relaxed beforehand in r²SCAN+rVV10 in VASP. The learned potential PET-MAD ranked its faces and endings, and with D3 chose the arrangement, and but for magnetic metals and some other magnets set the film's thinning and inner displacements and each slab's far face, which DFT holds as they are. On earlier builds of our DFT code (PAW, 480 eV, dipole correction), r²SCAN+rVV10 first relaxed up to 6 Å on each side of the interface, and the same atoms of each slab alone, for up to three pairs of endings. The reported pair is the one that then had the highest work of separation less the cost of its two cuts, which is the potential's less what the bare slabs gain in DFT. The (001) of TaP is cut with its metal outermost. Wherever its bare slab's outer plane isn't yet wholly of P, the method starts that slab again with its outer bilayer slid and turned over, so that each Ta lies over an atom of P in the next bilayer, and each P over one of Ta. The film is then joined to the substrate again. PET-MAD, with D3, tries 48 placings of the two relaxed slabs as rigid bodies, and r²SCAN+rVV10 relaxes the best. That cell ends 0.74 J/m² above the first, so the first is reported. In the reported joined cell, TaP's outer plane is still wholly of Ta. The other bare slab is the search's own, and may not be its lowest.", "check_against_measurements": {"summary": "The works were compared with published values for 30 pairs. The 6 pairs of solid elements, whose values rest on estimated surface energies, were 0.27 J/m² off (root mean square), but the 24 of a metal on a carbide, nitride or boride, mostly measured as liquid drops and then raised by 28% (the median by which the solid metals' calculated surface energies exceed their liquids' measured surface tensions), were 1.3 J/m² too high on average, and their differences hardly beat predicting none (1.15 against 1.26 J/m²). The work functions of 41 faces, nearly all of elements, were 0.31 eV off, and 0.11 eV too low on average. Works between other compounds, and the distance, are unchecked. About a fifth of the library was added after this comparison: most of its magnets, ordered alloys and semimetals, every crystal of over 24 atoms, and those with Pr, Nd or a noble gas.", "properties": {"work of separation": {"bar": "missed, with an error in a change of 1.18 J/m², against a bar of 0.45 and 1.44 for predicting no change", "least_change_taken_as_resolved": "1.45 J/m²"}, "contact potential": {"bar": "missed, with an error in a change of 0.41 eV, against a bar of 0.30 and 0.82 for predicting no change", "least_change_taken_as_resolved": "0.45 eV"}}}, "warnings": ["Nothing tests how far the two crystals would react in time, or whether this interface could be grown. Other faces, endings or oxygen contents can give very different values."], "caution": "Some of these results are doubtful; see the notes after them.", "substrate": {"formula": "TaSb2", "space_group": "C2/m", "lattice_lengths_A": [10.245, 3.672, 8.328], "face": "(20-1)", "cells_in_the_ending": 1, "outer_planes_before_relaxing": "Sb, Sb at 0.3 Å, Ta at 1.0 Å, Ta at 2.1 Å", "on_the_relaxed_bare_face": "each element's outermost atom lies at a depth of 0.0 Å for Sb and 1.0 Å for Ta", "bare_work_function_eV": 4.88}, "film": {"formula": "TaP", "space_group": "I4_1md", "lattice_lengths_A": [3.318, 3.318, 11.35], "face": "(001)", "cells_in_the_ending": 1, "outer_planes_before_relaxing": "Ta, P at 0.9 Å, Ta at 2.8 Å", "on_the_relaxed_bare_face": "each element's outermost atom lies at a depth of 0.0 Å for P and 0.9 Å for Ta", "note": "The lattice lengths are the unstrained crystal's, and the bare levels the strained film's.", "bare_work_function_eV": 4.43}, "fit": "10 cells of TaP(001) on 4 of TaSb₂(20-1), with [2-10] along [010], in 106.3 Å² and 172 atoms; the film is strained by −1.0% and −2.5% in the plane and +1.9% along its normal", "values": {"work_of_separation_J_per_m2": 1.66, "shortest_distance_across_A": 2.64, "contact_potential_eV": -0.45}, "standard_errors": {}, "definitions": {"work_of_separation_J_per_m2": "The energy to part the interface into two relaxed slabs, with the film still strained.", "shortest_distance_across_A": "The shortest distance between an atom of the substrate and one of the film.", "contact_potential_eV": "The film's work function less the substrate's, on the bare faces that join."}, "search": ["the learned potential PET-MAD, with D3's dispersion, relaxed 32 placings, and has a work of separation of 3.38 J/m² for this one, against its own bare slabs", "TaSb₂ ends, before relaxing and in one cell of its face, in Sb, Sb at 0.3 Å, Ta at 1.0 Å, Ta at 2.1 Å", "TaP ends, before relaxing and in one cell of its face, in Ta, P at 0.9 Å, Ta at 2.8 Å"], "other_endings": [], "bonding": "shortest distance across 2.64 Å (Ta–Sb, the film's atom first); contacts within 1.17 times their covalent radii and 0.7 Å of both atoms' shortest: Ta–Sb 16.9 per nm² at 2.64–3.33 Å, Ta–Ta 3.8 per nm² at 3.14–3.39 Å", "structure": {"cell_A": [[-7.344, 0.0, 0.0], [0.0, -14.468, 0.0], [0.0, 0.0, 40.96]], "symbols": "Sb Sb Ta Ta Sb Sb Sb Sb Ta Ta Sb Sb Sb Sb Ta Ta Sb Sb Sb Sb Ta Ta Sb Sb Sb Sb Ta Ta Sb Sb Sb Sb Ta Ta Sb Sb Sb Sb Ta Ta Sb Sb Sb Sb Ta Ta Sb Sb Sb Sb Ta Ta Sb Sb Sb Sb Ta Ta Sb Sb Sb Sb Ta Ta Sb Sb Sb Sb Ta Ta Sb Sb P Ta P Ta P Ta P Ta P Ta P Ta P Ta P Ta P Ta P Ta P Ta P Ta P Ta P Ta P Ta P Ta P Ta P Ta P Ta P Ta P Ta P Ta P Ta P Ta P Ta P Ta P Ta P Ta P Ta P Ta P Ta P Ta P Ta P Ta P Ta P Ta P Ta P Ta P Ta P Ta P Ta P Ta P Ta P Ta P Ta P Ta P Ta P Ta P Ta P Ta", "substrate_atoms": 72, "positions_from_the_learned_potential_A": [[-5.51, -0.73, 6.57], [-5.51, -4.78, 6.82], [-3.68, -2.67, 7.69], [-5.51, -7.08, 8.75], [-3.68, -5.0, 9.3], [-5.51, -1.88, 9.72], [-3.67, -0.03, 11.67], [-3.67, -4.15, 11.99], [-5.51, -2.08, 12.63], [-3.67, -6.43, 13.77], [-5.51, -4.35, 14.41], [-3.67, -1.25, 14.73], [-3.69, -6.62, 16.7], [-5.53, -3.53, 17.08], [-3.66, -1.47, 17.61], [-5.48, -5.78, 18.85], [-3.65, -3.71, 19.58], [-5.46, -0.7, 19.83], [-1.84, -0.73, 6.57], [-1.84, -4.78, 6.82], [-0.01, -2.67, 7.69], [-1.84, -7.08, 8.75], [-0.01, -5.0, 9.3], [-1.84, -1.88, 9.72], [-0.0, -0.03, 11.67], [-0.0, -4.15, 11.99], [-1.84, -2.08, 12.63], [-7.34, -6.43, 13.77], [-1.84, -4.35, 14.41], [-7.34, -1.25, 14.73], [-0.0, -6.57, 16.72], [-1.81, -3.56, 17.1], [-7.34, -1.44, 17.65], [-1.92, -5.82, 18.91], [-0.04, -3.72, 19.78], [-1.86, -0.63, 19.65], [-3.68, -7.96, 6.57], [-3.68, -12.01, 6.82], [-1.84, -9.91, 7.69], [-3.68, -14.31, 8.75], [-1.84, -12.23, 9.3], [-3.67, -9.12, 9.72], [-1.84, -7.26, 11.67], [-1.84, -11.39, 11.99], [-3.67, -9.31, 12.63], [-1.84, -13.67, 13.77], [-3.67, -11.59, 14.41], [-1.84, -8.48, 14.73], [-1.84, -13.87, 16.68], [-3.68, -10.78, 17.07], [-1.81, -8.67, 17.59], [-3.56, -13.06, 18.88], [-1.78, -10.82, 19.48], [-3.75, -8.06, 19.55], [-0.01, -7.96, 6.57], [-0.0, -12.01, 6.82], [-5.51, -9.91, 7.69], [-0.0, -14.31, 8.75], [-5.51, -12.23, 9.3], [-0.0, -9.12, 9.72], [-5.51, -7.26, 11.67], [-5.51, -11.39, 11.99], [-0.0, -9.31, 12.63], [-5.51, -13.67, 13.77], [-0.0, -11.59, 14.41], [-5.51, -8.48, 14.73], [-5.49, -13.85, 16.73], [-7.33, -10.79, 17.05], [-5.56, -8.71, 17.58], [-0.04, -13.05, 18.83], [-5.51, -11.12, 19.59], [-7.3, -7.79, 19.67], [-2.71, -9.44, 34.39], [-0.5, -8.72, 33.43], [-1.97, -7.98, 31.49], [-1.24, -10.16, 30.5], [-0.51, -8.71, 28.6], [-2.71, -9.43, 27.62], [-1.24, -10.17, 25.73], [-1.96, -7.97, 24.79], [-2.71, -9.43, 22.91], [-4.89, -10.09, 22.04], [-4.18, -12.33, 34.39], [-1.97, -11.61, 33.43], [-3.44, -10.88, 31.49], [-2.71, -13.05, 30.5], [-1.97, -11.6, 28.6], [-4.18, -12.32, 27.62], [-2.7, -13.06, 25.72], [-3.46, -10.88, 24.79], [-4.19, -12.31, 22.86], [-6.35, -13.04, 21.79], [-7.11, -10.88, 34.39], [-4.91, -10.16, 33.43], [-6.38, -9.43, 31.49], [-5.64, -11.6, 30.5], [-4.91, -10.15, 28.6], [-7.12, -10.88, 27.62], [-5.66, -11.6, 25.74], [-6.38, -9.43, 24.77], [-7.08, -10.94, 22.86], [-1.98, -11.63, 22.0], [-2.71, -2.2, 34.39], [-0.5, -1.48, 33.43], [-1.97, -0.75, 31.49], [-1.24, -2.92, 30.5], [-0.51, -1.47, 28.6], [-2.71, -2.2, 27.62], [-1.25, -2.92, 25.72], [-1.96, -0.76, 24.72], [-2.71, -2.19, 22.78], [-4.97, -2.86, 21.92], [-5.65, -0.76, 34.39], [-3.44, -0.04, 33.43], [-4.91, -13.77, 31.49], [-4.17, -1.47, 30.5], [-3.44, -0.03, 28.6], [-5.65, -0.75, 27.62], [-4.17, -1.47, 25.72], [-4.91, -13.76, 24.79], [-5.66, -0.71, 22.92], [-0.44, -1.54, 21.89], [-1.24, -13.78, 34.39], [-6.38, -13.06, 33.43], [-0.5, -12.33, 31.49], [-7.11, -0.03, 30.5], [-6.38, -13.05, 28.6], [-1.24, -13.77, 27.62], [-7.12, -0.03, 25.73], [-0.5, -12.35, 24.76], [-1.19, -13.8, 22.79], [-3.48, -14.45, 21.92], [-4.18, -5.1, 34.39], [-1.97, -4.38, 33.43], [-3.44, -3.64, 31.49], [-2.71, -5.82, 30.5], [-1.97, -4.37, 28.6], [-4.18, -5.09, 27.62], [-2.71, -5.79, 25.72], [-3.45, -3.63, 24.72], [-4.23, -5.05, 22.8], [-6.42, -5.83, 21.79], [-7.11, -3.65, 34.39], [-4.91, -2.93, 33.43], [-6.38, -2.2, 31.49], [-5.64, -4.37, 30.5], [-4.91, -2.92, 28.6], [-7.12, -3.64, 27.62], [-5.64, -4.36, 25.73], [-6.38, -2.2, 24.79], [-7.12, -3.68, 22.89], [-1.96, -4.39, 21.87], [-5.65, -7.99, 34.39], [-3.44, -7.27, 33.43], [-4.91, -6.54, 31.49], [-4.17, -8.71, 30.5], [-3.44, -7.26, 28.6], [-5.65, -7.98, 27.62], [-4.18, -8.69, 25.73], [-4.91, -6.51, 24.76], [-5.65, -7.93, 22.86], [-0.51, -8.77, 22.13], [-1.24, -6.54, 34.39], [-6.38, -5.82, 33.43], [-0.5, -5.09, 31.49], [-7.11, -7.26, 30.5], [-6.38, -5.81, 28.6], [-1.24, -6.54, 27.62], [-7.1, -7.25, 25.73], [-0.5, -5.09, 24.79], [-1.22, -6.52, 22.87], [-3.42, -7.21, 22.03]], "relaxed_positions_A": [[-5.51, -0.73, 6.57], [-5.51, -4.78, 6.82], [-3.68, -2.67, 7.69], [-5.51, -7.08, 8.75], [-3.68, -5.0, 9.3], [-5.51, -1.88, 9.72], [-3.67, -0.03, 11.67], [-3.67, -4.15, 11.99], [-5.51, -2.08, 12.63], [-3.67, -6.43, 13.77], [-5.51, -4.35, 14.41], [-3.67, -1.25, 14.73], [-3.68, -6.63, 16.72], [-5.53, -3.52, 17.12], [-3.66, -1.44, 17.66], [-5.48, -5.78, 18.86], [-3.65, -3.71, 19.63], [-5.46, -0.68, 19.85], [-1.84, -0.73, 6.57], [-1.84, -4.78, 6.82], [-0.01, -2.67, 7.69], [-1.84, -7.08, 8.75], [-0.01, -5.0, 9.3], [-1.84, -1.88, 9.72], [0.0, -0.03, 11.67], [0.0, -4.15, 11.99], [-1.84, -2.08, 12.63], [-7.34, -6.43, 13.77], [-1.84, -4.35, 14.41], [-7.34, -1.25, 14.73], [-0.0, -6.57, 16.72], [-1.81, -3.55, 17.12], [-7.34, -1.43, 17.68], [-1.92, -5.8, 18.92], [-0.06, -3.73, 19.83], [-1.85, -0.59, 19.68], [-3.68, -7.96, 6.57], [-3.68, -12.01, 6.82], [-1.84, -9.91, 7.69], [-3.68, -14.31, 8.75], [-1.84, -12.23, 9.3], [-3.67, -9.12, 9.72], [-1.84, -7.26, 11.67], [-1.84, -11.39, 11.99], [-3.67, -9.31, 12.63], [-1.84, -13.67, 13.77], [-3.67, -11.59, 14.41], [-1.84, -8.48, 14.73], [-1.84, -13.86, 16.7], [-3.67, -10.77, 17.1], [-1.81, -8.66, 17.63], [-3.59, -13.04, 18.9], [-1.78, -10.82, 19.56], [-3.73, -8.01, 19.59], [-0.01, -7.96, 6.57], [-0.0, -12.01, 6.82], [-5.51, -9.91, 7.69], [-0.0, -14.31, 8.75], [-5.51, -12.23, 9.3], [-0.0, -9.12, 9.72], [-5.51, -7.26, 11.67], [-5.51, -11.39, 11.99], [0.0, -9.31, 12.63], [-5.51, -13.67, 13.77], [0.0, -11.59, 14.41], [-5.51, -8.48, 14.73], [-5.49, -13.85, 16.76], [-7.36, -10.79, 17.07], [-5.55, -8.68, 17.63], [-0.03, -13.06, 18.84], [-5.54, -11.09, 19.62], [-7.31, -7.76, 19.69], [-2.71, -9.43, 34.49], [-0.51, -8.7, 33.53], [-1.98, -7.97, 31.59], [-1.24, -10.14, 30.6], [-0.51, -8.7, 28.71], [-2.72, -9.42, 27.73], [-1.24, -10.15, 25.83], [-1.97, -7.96, 24.86], [-2.72, -9.42, 22.98], [-4.88, -10.08, 22.06], [-4.18, -12.32, 34.49], [-1.98, -11.6, 33.53], [-3.45, -10.87, 31.59], [-2.71, -13.04, 30.6], [-1.98, -11.59, 28.71], [-4.18, -12.31, 27.73], [-2.71, -13.05, 25.82], [-3.46, -10.87, 24.86], [-4.2, -12.29, 22.94], [-6.34, -13.02, 21.83], [-7.12, -10.87, 34.49], [-4.92, -10.15, 33.53], [-6.38, -9.42, 31.59], [-5.65, -11.59, 30.6], [-4.92, -10.14, 28.71], [-7.12, -10.87, 27.73], [-5.66, -11.59, 25.83], [-6.38, -9.42, 24.84], [-7.07, -10.91, 22.93], [-1.98, -11.64, 22.08], [-2.71, -2.19, 34.49], [-0.51, -1.47, 33.53], [-1.98, -0.74, 31.59], [-1.24, -2.91, 30.6], [-0.51, -1.46, 28.71], [-2.72, -2.18, 27.73], [-1.26, -2.91, 25.82], [-1.97, -0.75, 24.79], [-2.72, -2.18, 22.86], [-5.0, -2.83, 21.96], [-5.65, -0.74, 34.49], [-3.45, -0.02, 33.53], [-4.91, -13.76, 31.59], [-4.18, -1.46, 30.6], [-3.45, -0.01, 28.71], [-5.65, -0.74, 27.73], [-4.18, -1.46, 25.81], [-4.92, -13.75, 24.86], [-5.69, -0.69, 22.97], [-0.45, -1.55, 21.92], [-1.25, -13.77, 34.49], [-6.38, -13.04, 33.53], [-0.51, -12.31, 31.59], [-7.12, -0.02, 30.6], [-6.39, -13.04, 28.71], [-1.25, -13.76, 27.73], [-7.13, -0.02, 25.83], [-0.51, -12.34, 24.83], [-1.18, -13.8, 22.86], [-3.5, -14.44, 21.99], [-4.18, -5.08, 34.49], [-1.98, -4.36, 33.53], [-3.45, -3.63, 31.59], [-2.71, -5.8, 30.6], [-1.98, -4.35, 28.71], [-4.18, -5.08, 27.73], [-2.72, -5.79, 25.82], [-3.46, -3.62, 24.79], [-4.26, -5.04, 22.87], [-6.46, -5.82, 21.85], [-7.12, -3.64, 34.49], [-4.92, -2.92, 33.53], [-6.38, -2.19, 31.59], [-5.65, -4.36, 30.6], [-4.92, -2.91, 28.71], [-7.12, -3.63, 27.73], [-5.65, -4.35, 25.83], [-6.39, -2.19, 24.85], [-7.13, -3.68, 22.96], [-1.97, -4.39, 21.94], [-5.65, -7.98, 34.49], [-3.45, -7.26, 33.53], [-4.91, -6.53, 31.59], [-4.18, -8.7, 30.6], [-3.45, -7.25, 28.71], [-5.65, -7.97, 27.73], [-4.19, -8.68, 25.83], [-4.92, -6.51, 24.83], [-5.67, -7.94, 22.93], [-0.54, -8.77, 22.15], [-1.25, -6.53, 34.49], [-6.38, -5.81, 33.53], [-0.51, -5.08, 31.59], [-7.12, -7.25, 30.6], [-6.39, -5.8, 28.71], [-1.25, -6.53, 27.73], [-7.11, -7.24, 25.83], [-0.51, -5.08, 24.86], [-1.24, -6.53, 22.94], [-3.42, -7.18, 22.08]], "largest_force_eV_per_A": 0.029}, "notes_on_the_results": {"warnings": ["TaSb₂ has few states at its Fermi level, which its faces, strain or doping can therefore move, and it's calculated without spin–orbit coupling.", "TaP has few states at its Fermi level, which its faces, strain or doping can therefore move, and it's calculated without spin–orbit coupling.", "Alone, the slab of TaP has rearranged, moving an atom of Ta by 2.0 Å. Its bare levels are that slab's, and the work is measured against it.", "The new slab is one more start, and not a search of the face's reconstructions, and the second joined cell is one more placing. A lower joined cell would have a higher work, and could have another line-up and dipole. The comparison with measurements had each search's own bare slabs and joined cell, so it doesn't test a work that is found this way."]}, "run_times": ["structure search with the learned potential PET-MAD and D3 (172 atoms): 217 s on 16 vCPUs (AMD EPYC).", "r²SCAN+rVV10 relaxation of a slab in our DFT code, 3 runs (72 to 172 atoms): 141 to 394 s each on 16 vCPUs (Intel Xeon).", "r²SCAN+rVV10 single point of a slab in our DFT code (172 atoms): 557 s on 60 vCPUs (Intel Xeon).", "r²SCAN+rVV10 single point of a slab in our DFT code, 2 runs (72 to 100 atoms): 91 to 410 s each on 16 vCPUs (Intel Xeon).", "r²SCAN+rVV10 single point of a slab in our DFT code, 2 runs (172 atoms): 308 to 323 s each on 32 vCPUs (AMD EPYC).", "r²SCAN+rVV10 single point of a slab in our DFT code, 3 runs (72 to 100 atoms): 86 to 162 s each on 16 vCPUs (AMD EPYC).", "r²SCAN+rVV10 relaxation of a slab in our DFT code (100 atoms): 430 s on 8 vCPUs (Intel Xeon).", "search of a film's placings with the learned potential PET-MAD and D3 (172 atoms): 73 s on 16 vCPUs (AMD EPYC).", "r²SCAN+rVV10 relaxation of a slab in our DFT code (172 atoms): 621 s on 16 vCPUs (AMD EPYC)."]}